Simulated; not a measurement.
{"formula": "W3FeB4", "space_group": "Pmm2", "property": "magnetic moments under pressure", "method": {"name": "r²SCAN, from cells of slightly less and more volume with the shape and atoms relaxed, at 0 K", "program": "dft", "known_error": "In our tests of r²SCAN on three strongly magnetic metals, the net moment's fall with pressure was within 12% of the measured one in two of them, but three times too small in YFe₂, and in 29 crystals whose d ln m/d ln V was 1 or more, another meta-GGA found no magnetic order in half, and typically differed by a factor of two in the rest."}, "notes": ["The values leave out spin–orbit coupling.", "The remaining notes are on the crystal's structure and ground state.", "r²SCAN puts the magnetic metals Cr, Fe and Co too low in energy beside many of their compounds, so one that has been made can seem unstable, most of all where that element is among its competing phases.", "r²SCAN can give a metal moments that are too large, or that the real one lacks, and can choose the wrong order."], "structure": {"cell": {"a": 3.057, "b": 3.142, "c": 8.255}, "sites": [["W", "1a", 0, 0, 0], ["W", "1b", 0, 0.5, 0.4883], ["W", "1c", 0.5, 0, 0.7021], ["Fe", "1d", 0.5, 0.5, 0.209], ["B", "1a", 0, 0, 0.2765], ["B", "1b", 0, 0.5, 0.792], ["B", "1c", 0.5, 0, 0.3999], ["B", "1d", 0.5, 0.5, 0.9176]], "relaxed_in": "r²SCAN", "starting_structure": "a guess, made by putting other elements into another crystal's structure, and relaxing or resizing it with learned potentials"}, "values": {"log_moment_slope_with_log_volume": 1.48, "hydrostatic_bulk_modulus_GPa": 321}, "ground_state": {"method": "r²SCAN", "program": "dft", "energy_above_hull_meV_per_atom": 48, "magnetic_order": "antiferromagnetic"}, "notes_on_the_results": {"notes": ["With 2% less and more volume (steps of 0.02 in ln V), and the shape and atoms relaxed, in the same magnetic order, the pressure changes by +6.69 and −6.15 GPa, which is a bulk modulus of 321 GPa. Each 1% of volume changes a by 0.32%, b by 0.34% and c by 0.34%.", "The integral of the spin density's size, which is 0.37 μB per atom, changes by −3.00% when squeezed and by +2.91% when stretched, so d ln m/d ln V is 1.48."]}, "run_times": {"this_property": ["r²SCAN relaxation in a fixed cell, 6 runs (16 atoms, 512 k-points, spin-polarised): from 25 s (3 steps) to 88 s (4 steps) on 16 vCPUs, summing to 5.7 min."]}}